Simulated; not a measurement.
{"formula": "AgSn2(PO4)3", "space_group": "R-3", "property": "Mössbauer parameters", "of": {"nucleus": "119Sn"}, "method": {"name": "r²SCAN", "program": "dft", "known_error": "In our tests its isomer shifts missed 27 measured ones by 0.12 mm/s on average, and its splittings were typically a quarter off, and too large for tin(II)."}, "notes": ["The parameters are for atoms at rest. Velocities are for the γ ray of 23.87 keV. The splitting has the sign of eQVzz, for the excited level's tabulated quadrupole moment Q of −132 mb (Stone, IAEA, INDC(NDS)-0833, 2021). A site's number counts its element's sites in the structure's order.", "The isomer shift is against CaSnO₃ or SnO₂, from the density at the nucleus by a straight line that is fitted to the measured shifts of 27 sites. How well it ranks similar crystals hasn't been tested.", "Spin–orbit coupling is left out, which can move the gradients at and beside Sn. In our tests it moved some heavy elements' by next to nothing, and Bi's in Bi₂Se₃ by over half.", "The remaining notes are on the crystal's structure and ground state.", "r²SCAN puts Cu's and Ag's filled d levels too high, so such a compound's gap is typically 0.8 to 1.5 eV too narrow, and can close."], "values": {"sites": {"Sn1": {"isomer_shift_mm_per_s": -0.34, "quadrupole_splitting_mm_per_s": 0.09, "Vzz_1e21_V_per_m2": -1.12, "asymmetry": 0, "Vzz_axis": "along c"}, "Sn2": {"isomer_shift_mm_per_s": -0.28, "quadrupole_splitting_mm_per_s": 0.08, "Vzz_1e21_V_per_m2": -0.99, "asymmetry": 0, "Vzz_axis": "along c"}}, "mean_isomer_shift_mm_per_s": -0.31}, "structure": {"cell": {"a": 8.503, "c": 22.761}, "sites": [["Ag", "3a", 0, 0, 0], ["Ag", "3b", 0, 0, 0.5], ["Sn", "6c", 0, 0, 0.1458], ["Sn", "6c", 0, 0, 0.351], ["P", "18f", 0.0011, 0.2921, 0.7499], ["O", "18f", 0.0061, 0.803, 0.1927], ["O", "18f", 0.0239, 0.1946, 0.0881], ["O", "18f", 0.0628, 0.2225, 0.6977], ["O", "18f", 0.068, 0.2109, 0.4077]], "relaxed_in": "r²SCAN", "starting_structure": "a guess, made by putting other elements into another crystal's structure, and relaxing or resizing it with learned potentials"}, "ground_state": {"method": "r²SCAN", "program": "dft", "energy_above_hull_meV_per_atom": 0, "magnetic_order": "none"}, "notes_on_the_results": {"notes": ["By Löwdin's projections, Sn1's valence shell holds 0.73 s and 1.38 p electrons, of which the p orbital along the axis of Vzz holds 0.47 electrons, and the two across it 0.46 each on average; Sn2's valence shell holds 0.74 s and 1.38 p electrons, of which the p orbital along the axis of Vzz holds 0.47 electrons, and the two across it 0.45 each on average. These counts move charge from anions to cations, so they compare only between sites with like neighbours, and to about 0.03 electron. In our tests an imbalance of under 0.2 electron followed the gradient poorly. In a few test crystals an s electron was worth about +3.6 mm/s of shift, and a p electron −0.4."]}, "run_times": {"this_property": ["r²SCAN single point with electric field gradients (36 atoms, 98 k-points): 16 s on 16 vCPUs (Intel Xeon).", "r²SCAN single point (36 atoms, 98 k-points): 17 s on 16 vCPUs (AMD EPYC).", "Together these used 8.8 vCPU-minutes."]}}